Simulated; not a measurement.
{"formula": "MnNpI6", "space_group": "P-31m", "property": "refractive index and optical absorption", "method": {"name": "r²SCAN+U+rVV10 by independent particles, moved to HSE06's gap, without excitons, local fields, phonons or spin–orbit coupling", "program": "dft", "known_error": "We have no test on magnets, and in our tests on 54 other crystals with direct gaps over 1.2 eV, it missed the refractive index measured below the gap by 3% on average."}, "notes": ["Spin–orbit coupling, which is left out, splits a partly filled f shell, and may change the gap and this spectrum markedly.", "The onsets share the error of HSE06's gap. We have no test on such magnets, and in our tests on four magnetic dioxides of actinides HSE06 missed the measured gap by 0.3 eV on average.", "The remaining notes are on the crystal's structure and ground state.", "A partly filled 5f shell has several states in r²SCAN, and a calculation can end in one that is up to 0.1 eV per atom above the lowest, with another gap and another ranking of the magnetic orders.", "The ground state's moments on neptunium are the spins alone, without the orbital moments that spin–orbit coupling brings. The real moments on neptunium, and their order, may be quite different, or they may vanish.", "r²SCAN puts the filled 5f levels of neptunium too high and the empty ones too low, so the real gap may be much wider than r²SCAN's, as it was by 1.5 to 2 eV in our tests of three dioxides.", "r²SCAN+U+rVV10 can choose the wrong magnetic order, or give one to a crystal that really has none."], "caution": "Some of these results are doubtful; see the notes after them.", "values": {"refractive_index_at_long_wavelengths": 2.19, "electronic_permittivity": 4.79, "refractive_index_at_589_nm": 2.52, "refractive_index_at_589_nm_by_polarisation": {"across c": 2.48, "along c": 2.61}, "birefringence_at_long_wavelengths": 0.089, "birefringence_at_589_nm": 0.136, "abbe_number": null, "onset_of_direct_absorption_at_1_per_μm_eV": 2.09, "onset_above_band_gap_eV": 0.14, "onset_of_direct_absorption_at_10_per_μm_eV": 3.63, "direct_absorption_at_589_nm_per_μm": 1.1, "efficiency_of_an_ideal_solar_cell_0.5_μm_thick_by_direct_absorption_percent": 19.8}, "structure": {"cell": {"a": 7.258, "c": 7.128}, "sites": [["Mn", "1a", 0, 0, 0], ["Np", "1b", 0, 0, 0.5], ["I", "6k", 0.3252, 0, 0.2418]], "relaxed_in": "r²SCAN+U+rVV10 (U = 1.7 eV on Mn)", "starting_structure": "a calculated one from the Alexandria database"}, "ground_state": {"method": "r²SCAN+U+rVV10", "program": "dft", "energy_above_hull_meV_per_atom": 15, "magnetic_order": "antiferromagnetic"}, "notes_on_the_results": {"notes": ["Every transition is moved up by 0.89 eV, which makes the least direct gap 1.96 eV, as in HSE06. That is also its band gap, to within 0.02 eV.", "The transition across r²SCAN+U+rVV10's least direct gap is forbidden or nearly so: its Kane energy 2|p|²/m is under 0.01 eV. The first transition at that point whose mean Kane energy is 1 eV or more lies 2.39 eV higher.", "Some polarisation reaches 1 per μm at 2.06 eV, and at 2.14 eV all of them do, a spread of 0.09 eV. By axis, it is first reached at 2.07 eV across c and 2.14 eV along c.", "Up to 9 eV, the mean ε₂, smoothed by 0.1 eV, has peaks of 1.4 at 2.3 eV, 5.2 at 4.4 eV, 3.6 at 6.0 eV and 6.5 at 8.2 eV.", "Light of 589 nm lies above the direct gap, so the index there is the real part of a complex one, which we haven't tested and which can change fast with the wavelength. The mean index rises by 0.0368 from 656 to 486 nm, for an Abbe number of 41.6, which doesn't count, since the crystal absorbs at or near those wavelengths.", "Sunlight (AM1.5G) offers 15.7 mA/cm² above the band gap of 1.95 eV, of which a film 500 nm thick on a mirror, with no reflection at its front, absorbs 13.1. With only the radiative loss of a perfect absorber with that gap, a film's efficiency would be 19.8%.", "In a magnet one shift for all transitions is crude, and those within an ion's own shell, which colour many such crystals, are missing. Local fields would lower the index and the absorption most for light polarised perpendicular to its chains. With Np, spin–orbit coupling could lower the edge by anything from almost nothing to about 1.2 eV, and no value from this spectrum is corrected for that. If p, d or f levels of Np and I form a band edge, spin–orbit coupling mixes them, which can brighten a weak or forbidden transition, though not one that parity forbids, and can shrink the spread between polarisations. r²SCAN+U+rVV10 misplaces the f levels of Np, so the transitions from or to them are unreliable.", "The order of its spins splits polarisations that the given structure makes alike, so the spread of the onsets is unsure, and the birefringence may owe something to that order.", "The remaining notes are on the crystal's structure and ground state.", "The crystal's relaxation began in space group C2/m with 8 atoms in the primitive cell, and ended within 0.03 Å of the higher symmetry of space group P-31m."]}, "run_times": {"this_property": ["HSE06 single point with band energies (16 atoms, 12 k-points, bands at 9 k-points, spin-polarised): 30 min on 32 vCPUs (Intel Xeon).", "PBEsol+U single point, 2 runs (16 atoms, 4 k-points, spin-polarised): 25 s to 9.8 min each on 4 vCPUs (Intel Xeon).", "PBEsol+U search for the lowest filling of the orbitals (16 atoms, 4 k-points, spin-polarised, light settings): 7.5 min on 4 vCPUs (Intel Xeon).", "HSE06 single point with band energies, with its SCF unconverged, 2 runs (16 atoms, 12 k-points, bands at 9 k-points, spin-polarised): 3.1 to 6.0 min each on 32 vCPUs (Intel Xeon).", "r²SCAN+U+rVV10 single point with independent-particle optics, with its SCF unconverged, 2 runs (16 atoms, 60 k-points, spin-polarised): 7.7 min (142 empty bands) and 12 min (1 k-point for the optics, 63 empty bands) on 16 vCPUs (Intel Xeon).", "r²SCAN+U+rVV10 single point with independent-particle optics, 2 runs (16 atoms, 60 k-points, spin-polarised): 11 min (1 k-point for the optics, 63 empty bands) and 60 min (142 empty bands, k·p interpolation between the k-points) on 32 vCPUs (Intel Xeon).", "Together these used 65 vCPU-hours."]}}